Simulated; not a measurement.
{"formula": "MgCd3Se4", "space_group": "P-43m", "property": "lattice thermal conductivity", "of": {"temperature_K": 600}, "method": {"name": "the phonons' Boltzmann equation with three-phonon, four-phonon and isotope scattering, and wave-like tunnelling between branches, on forces from r²SCAN+rVV10", "program": "The DFT code, phono3py 4.13 and FourPhonon 1.3, with our own scripts for the force constants", "known_error": "In our tests near 300 K, some in PBEsol, crystals that were too anharmonic for this method or had imaginary modes came out at 0.3 to 4 times the measured value."}, "notes": ["Mg and Cd are ordered here on sites with like surroundings, over which a real sample may mix them at random. The conductivity is the ordered model's. Scattering by disorder is left out, so the disordered alloy's may be several times lower, above all where it mixes unlike masses.", "Wavevectors q are in the reciprocal axes of the conventional cell.", "The remaining notes are on the crystal's structure and ground state.", "The gap in r²SCAN+rVV10 is typically 20 to 30% too narrow, by our tests."], "caution": "Some of these results are doubtful; see the notes after them.", "structure": {"cell": {"a": 6.057}, "sites": [["Mg", "1a", 0, 0, 0], ["Cd", "3c", 0, 0.5, 0.5], ["Se", "4e", 0.2446, 0.2446, 0.2446]], "relaxed_in": "r²SCAN+rVV10", "starting_structure": "a calculated one from the Open Quantum Materials Database"}, "values": {"conductivity_W_per_m_K": null}, "ground_state": {"method": "r²SCAN+rVV10", "program": "dft", "energy_above_hull_meV_per_atom": 8, "magnetic_order": "none"}, "notes_on_the_results": {"notes": ["The conductivity isn't settled, since in displacements as large as thermal motion's at 600 K the cubic forces are 32.7% of the harmonic ones, and we trust force constants of the lattice at rest only up to 30%. Its phonons' widths are on average 4.9% of their frequencies. The fitted force constants give no imaginary phonon.", "The solution itself came to 1.97 W/(m K), as a mean over directions. That and the figures below may be far off, and count as no values. In our tests, crystals that were too anharmonic mostly came out at 0.4 to 0.9 times their measured conductivities, but CuI at 4 times. The force constants were fitted to the forces in 78 randomly displaced supercells, with Born charges found by perturbation theory with r²SCAN.", "The heat capacity is 1.47 MJ/(m³ K). In displacements as large as classical thermal motion's, the cubic forces are 33% of the harmonic ones. The strongest bonds set that figure, which says little of a loosely held atom. Over all the modes, most of which carry little heat, the phonons' widths are on average 4.9% of their frequencies, and would be 2.7% without four-phonon scattering. Four-phonon collisions make 38% of the scattering of those that carry the heat.", "Half of the heat is carried by phonons below 26 cm⁻¹, and nine tenths below 65, in a spectrum that reaches 299 and whose widest gap runs from 199 to 276. Half is carried by free paths of over 43 nm, in modes that hold 0.66% of the heat capacity. Half is carried by phonons that are faster than 1.8 km/s, and half by those that live longer than 24 ps. These medians follow whichever modes still carry the heat, so more scattering can raise them.", "By frequency, in steps of 10 cm⁻¹ from zero, the shares of the heat are 17, 21, 23, 14, 7, 6, 4, 2 and 1%, with 5% above 90. By branch, counted from the lowest at each wavevector, the first 6 carry 30, 30, 18, 1, 1 and 5%, and the other 18 together 15%.", "These are the 8 modes with the largest shares of the heat on this mesh of 1,331 wavevectors, each with its number of equivalent wavevectors, its frequency, speed and lifetime, and their joint share: branch 2 at q = (1/11, 0, 0), ×6, 10 cm⁻¹, 1.9 km/s, 240 ps, 7.7%; branch 1 at q = (1/11, 0, 0), ×6, 10 cm⁻¹, 1.9 km/s, 240 ps, 7.7%; branch 3 at q = (1/11, 0, 0), ×6, 18 cm⁻¹, 3.5 km/s, 61 ps, 6.5%; branch 3 at q = (1/11, 1/11, 0), ×12, 27 cm⁻¹, 3.7 km/s, 30 ps, 6.0%; branch 1 at q = (2/11, 1/11, 0), ×24, 17 cm⁻¹, 2.0 km/s, 38 ps, 3.4%; branch 2 at q = (1/11, 1/11, 0), ×12, 17 cm⁻¹, 2.1 km/s, 48 ps, 3.2%; branch 2 at q = (2/11, 1/11, 0), ×24, 24 cm⁻¹, 1.9 km/s, 29 ps, 2.4%; branch 2 at q = (2/11, 2/11, 1/11), ×24, 26 cm⁻¹, 2.0 km/s, 24 ps, 2.2%. The modes nearest Γ also stand for the longer waves that the mesh misses, so their shares, and those of the lowest frequencies, depend on the mesh. The four-phonon rates are sampled at random, so the lifetime and share of a mode that is scattered mostly that way can be far off.", "It would be 69% higher without four-phonon scattering, the same with one isotope of each element, and 1% lower by relaxation times, which treat every collision as resisting the flow. Tunnelling between modes gives 8% of it, or 0.16 W/(m K), which is left out of the shares of the heat above. Our own correction for the longest sound waves, which phono3py's mesh samples poorly, gives 13% of the conductivity. In grains of 100 nm, whose walls scatter every phonon, it is 1.28 W/(m K), or 65% as much. Of the heat in those grains, tunnelling aside, half is carried below 34 cm⁻¹ and nine tenths below 79, and the lowest three branches carry 66%. Tunnelling isn't calculated again for the mean values without four-phonon scattering, with one isotope of each element and in grains, but is held at 0.16 W/(m K).", "By the fitted force constants, the lowest optical mode at Γ is 40 cm⁻¹, with 71% of its kinetic energy on Cd and 29% on Se; and the lowest mode of the waves that double the cell, at R, is 31 cm⁻¹, with 64% of its kinetic energy on Cd and 36% on Se. Under 40 cm⁻¹ the fit can be off by tens of cm⁻¹, and can hide a weak instability.", "At 600 K its phonons are strongly damped. Heat then also shifts their frequencies, which is left out, and can change the value by a third or more.", "A separate calculation of its harmonic spectrum, by frozen waves, found no imaginary mode at its own wavevectors."]}, "run_times": {"this_property": ["Drawing of randomly displaced supercells: 1 s on 4 vCPUs (AMD EPYC).", "r²SCAN+rVV10 single point, 66 runs: from 9 s (32 atoms, 2×2×2 k-mesh) to 31 s (40 atoms, 18 k-points) on 16 vCPUs, summing to 17 min.", "r²SCAN+rVV10 single point, 16 runs: from 18 s (24 atoms, 2×2×2 k-mesh) to 62 s (32 atoms, 6 k-points) on 4 vCPUs (AMD EPYC), summing to 9.2 min.", "r²SCAN DFPT permittivity and Born charges with their ground state (8 atoms, 5×5×5 k-mesh, further k-points of its own for the field's response): 21 s on 16 vCPUs (AMD EPYC).", "phono3py and FourPhonon, phonon Boltzmann transport with three-phonon scattering and randomly sampled four-phonon processes, after a fit of force constants to given forces (8 atoms, 1,331 three-phonon q-points): 60 s on 16 vCPUs (AMD EPYC).", "Together these used 5.4 vCPU-hours."]}}